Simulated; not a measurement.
{"formula": "K2CaZr3O8", "space_group": "R3m", "property": "spin–orbit splittings at the band edges", "method": {"name": "r²SCAN with spin–orbit coupling", "program": "dft", "known_error": "In our tests on 11 semiconductors with no atom heavier than tellurium, r²SCAN's split-off energies were typically 5% under the measured ones (in Carrier and Wei, arXiv:cond-mat/0403409), while its gaps are usually too narrow, and its spin splittings have had only one test against measurement (Sakano et al., arXiv:1205.3005)."}, "notes": ["The bands, and so the gap, were made self-consistent with spin–orbit coupling, with no atom moved.", "Coordinates of k are in the reciprocal axes of the conventional cell.", "The remaining notes are on the crystal's structure and ground state.", "The gap in r²SCAN is typically 20 to 30% too narrow, by our tests."], "values": {"r²SCAN_gap_without_the_coupling_eV": 4.71, "r²SCAN_gap_with_the_coupling_eV": 4.71, "valence_top_at": "near k = (0.21, 0.39, 0.97)", "conduction_bottom_at": "Γ", "valence_spin_splitting_meV": 1, "conduction_spin_splitting_meV": 0}, "structure": {"cell": {"a": 6.574, "c": 19.347}, "sites": [["K", "3a", 0, 0, 0], ["K", "3a", 0, 0, 0.354], ["Ca", "3a", 0, 0, 0.5212], ["Zr", "9b", 0.1653, 0.8347, 0.833], ["O", "3a", 0, 0, 0.2208], ["O", "3a", 0, 0, 0.7788], ["O", "9b", 0.1587, 0.8413, 0.1158], ["O", "9b", 0.186, 0.814, 0.5566]], "relaxed_in": "r²SCAN", "starting_structure": "a calculated one from the Alexandria database"}, "ground_state": {"method": "r²SCAN", "program": "dft", "energy_above_hull_meV_per_atom": 72, "magnetic_order": "none"}, "notes_on_the_results": {"notes": ["Without the coupling, the conduction edge at Γ has three levels within 269 meV. With it, the second pair of levels there lies 2.1 meV higher than the first, and the third 269 meV higher. The closest fit to one threefold level has a split-off energy of 3.1 meV. That doesn't count as a value, since unrelated levels can fit so small an energy by chance.", "Without the coupling, the valence edge isn't a threefold level that lies clear of the other bands, so it gets no split-off energy.", "Spins at the valence edge: the band's two branches lie 1.3 meV apart. The edge lies 0.200 Å⁻¹ from the zone-boundary point k = (0, 0.5, 1), where time reversal makes them meet, and 10 meV higher than the band there. That is more than the splitting, so the edge has been moved by something else, and no linear coefficient describes it.", "Spins at the conduction edge: the band's two branches lie within 1 meV of each other. At Γ the level is fourfold, or nearly, so no one linear coefficient describes it."]}, "run_times": {"this_property": ["r²SCAN+SOC single point with band energies (14 atoms, 50 k-points, with a search for the band edges over many further k-points): 51 s on 16 vCPUs (Intel Xeon)."]}}